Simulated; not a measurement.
{"formula": "SrCr2PaO8", "space_group": "I-4m2", "property": "refractive index and optical absorption", "method": {"name": "r²SCAN+U by independent particles, moved to HSE06's gap, without excitons, local fields, phonons or spin–orbit coupling", "program": "dft", "known_error": "We have no test on magnets, and in our tests on 54 other crystals with direct gaps over 1.2 eV, it missed the refractive index measured below the gap by 3% on average."}, "notes": ["HSE06 can hold up moments and open a false gap in a compound that is really a metal, as many with one d electron or a mixed valence are.", "The onsets share the error of HSE06's gap. In our tests on 44 magnetic insulators of 3d metals, HSE06 missed the measured gap, mostly an edge of absorption, by 0.7 eV on average, and was usually too wide.", "Coordinates of k are in the reciprocal axes of the conventional cell.", "The remaining notes are on the crystal's structure and ground state.", "Few compounds of Pa have been made, so a missing competing phase is likelier than usual.", "r²SCAN+U can choose the wrong magnetic order, or give one to a crystal that really has none."], "caution": "Some of these results are doubtful; see the notes after them.", "structure": {"cell": {"a": 7.209, "c": 6.405}, "sites": [["Sr", "2a", 0, 0, 0], ["Cr", "2b", 0, 0, 0.5], ["Cr", "2c", 0, 0.5, 0.25], ["Pa", "2d", 0, 0.5, 0.75], ["O", "8i", 0.1982, 0, 0.3354], ["O", "8i", 0.3289, 0, 0.93]], "relaxed_in": "r²SCAN+U (U = 1 eV on Cr)", "starting_structure": "a calculated one from the Alexandria database"}, "values": {"refractive_index_at_long_wavelengths": 2.14, "electronic_permittivity": 4.6, "refractive_index_at_589_nm": 2.24, "refractive_index_at_589_nm_by_polarisation": {"across c": 2.19, "along c": 2.35}, "birefringence_at_long_wavelengths": 0.15, "birefringence_at_589_nm": 0.163, "abbe_number": null, "onset_of_direct_absorption_at_1_per_μm_eV": 3.34, "onset_above_band_gap_eV": 1.3, "onset_of_direct_absorption_at_10_per_μm_eV": 3.46, "direct_absorption_at_589_nm_per_μm": 0, "efficiency_of_an_ideal_solar_cell_0.5_μm_thick_by_direct_absorption_percent": 1.6}, "ground_state": {"method": "r²SCAN+U", "program": "dft", "energy_above_hull_meV_per_atom": 154, "magnetic_order": "ferrimagnetic", "kind_of_order_is_decided_in_this_method": false}, "notes_on_the_results": {"notes": ["Every transition is moved up by 1.71 eV, which makes the least direct gap 2.11 eV, as in HSE06. The band gap in HSE06 is 2.04 eV, and without a phonon or the flip of a spin nothing is absorbed between the two.", "The transition across r²SCAN+U's least direct gap, at the zone-boundary point k = (1, 0, 0), is forbidden or nearly so: its Kane energy 2|p|²/m is under 0.01 eV. No transition at that point up to 3.0 eV higher has a mean Kane energy of 1 eV.", "Direct absorption that is under 1 per μm, but can still matter in a thick piece, begins at the least direct gap of 2.11 eV.", "The polarisations' onsets lie close together: their spread, from where one reaches 1 per μm to where all do, is 0.04 eV.", "Up to 9 eV, the mean ε₂, smoothed by 0.1 eV, has peaks of 3.9 at 3.7 eV, 5.0 at 6.1 eV and 6.2 at 7.5 eV.", "The mean index rises by 0.0861 from 656 to 486 nm, for an Abbe number of 14.4, which doesn't count, since the crystal absorbs at or near those wavelengths.", "Sunlight (AM1.5G) offers 13.6 mA/cm² above the band gap of 2.04 eV, of which a film 500 nm thick on a mirror, with no reflection at its front, absorbs 1.0 by direct transitions. With only the radiative loss of a perfect absorber with that gap, a film's efficiency would be 1.6%. That is as uncertain as the absorption near the edge.", "The shift exceeds the gap that it corrects, so the strength of the absorption near the edge is uncertain. Where that absorption is strong, the index is uncertain too, even at long wavelengths. In a magnet one shift for all transitions is crude, and those within an ion's own shell, which colour many such crystals, are missing. If p, d or f levels of Pa form a band edge, spin–orbit coupling mixes them, which can brighten a weak or forbidden transition, though not one that parity forbids. r²SCAN+U misplaces the f levels of Pa, so the transitions from or to them are unreliable.", "The remaining notes are on the crystal's structure and ground state.", "The magnetic order is undecided, since the lowest states are too close to rank with confidence.", "The gap depends on the order: in r²SCAN+U and on the same k-points, another state, with opposed spins and no net moment, has a gap that is 0.30 eV wider.", "In our tests on oxides of tetravalent or pentavalent Cr, so narrow a gap in r²SCAN with a U was typically a quarter of HSE06's. So it may be several times too narrow, though the only one that we could set against measurement was too wide."]}, "run_times": {"this_property": ["HSE06 single point with band energies (12 atoms, 45 k-points, bands at 4 k-points, spin-polarised): 12 min on 16 vCPUs (Intel Xeon).", "r²SCAN+U single point with independent-particle optics, 2 runs (12 atoms, 6×6×6 k-mesh, spin-polarised): 1.8 min (1 k-point for the optics, 42 empty bands) and 13 min (64 empty bands, k·p interpolation between the k-points) on 4 vCPUs (Intel Xeon).", "Together these used 4.1 vCPU-hours."]}}